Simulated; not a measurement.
{"formula": "TaO2", "space_group": "Pbca", "property": "point defect", "of": {"defect": "O vacancy", "site": ["O", "8c", 0.2543, 0.5027, 0.3606]}, "method": {"name": "r²SCAN supercell at one k-point, searched from several starting structures in PBEsol, corrected for its size, and set against HSE06's band edges", "program": "VASP 6.6.1, with our DFT code for the band edges and the permittivity, and pydefect 0.10.1 for the correction", "known_error": "Seven anion vacancies' levels were 0.6 eV from measured ones on average; formation energies were 0.5 eV off for Schottky and Frenkel pairs, nearly all in halides, and a like calculation of neutral oxygen vacancies was 0.8 eV off; those tests had no host whose gap r²SCAN closes."}, "notes": ["The values leave out spin–orbit coupling."], "caution": "Some of these results are doubtful; see the notes after them.", "values": {"stable_charges": null, "transition_levels": null, "formation_energy_with_fermi_level_at_valence_band_top_eV": null, "formation_energy_with_fermi_level_in_mid_gap_eV": null}, "structure": {"cell": {"a": 5.293, "b": 9.224, "c": 5.696}, "sites": [["Ta", "8c", 0.0934, 0.1207, 0.111], ["O", "8c", 0.0707, 0.7417, 0.1083], ["O", "8c", 0.2543, 0.5027, 0.3606]], "relaxed_in": "r²SCAN", "starting_structure": "a guess, made by putting other elements into another crystal's structure, and relaxing or resizing it with learned potentials"}, "ground_state": {"method": "r²SCAN", "program": "our DFT code", "energy_above_hull_meV_per_atom": 50, "magnetic_order": "none"}, "notes_on_the_results": {"notes": ["Charges from +4 to −2 were calculated, in a supercell of 96 atoms whose images lie 10.8 Å apart. There, at one mean-value k-point, away from Γ, VASP relaxed 17 defect structures with PBEsol, and then, with r²SCAN, the best at each charge that the defect held. A relaxation stops, often at its first step in the second functional, once it is predicted to gain under 4 meV more in the first or 8 meV in the second, and that gain is counted. One that runs out of steps may have up to 50 meV left. The size correction (after Kumagai and Oba) uses a static permittivity taken as 24 to 35 by axis. In our DFT code's perturbation theory with r²SCAN a polar vibration is imaginary, at 147i cm⁻¹, perhaps only for want of k-points, and that vibration is taken as real and very soft. That functional gives this crystal next to no gap, so the permittivity is a rough one, from a coarse k-mesh that avoids the points of high symmetry, and with the response to a field in HSE06. Of two sites it is on the one that is lowest at a charge of 0, by 0.15 eV in PBEsol. Its other charges were started only there, and on another site its levels may differ.", "The band edges are HSE06's, by our DFT code, 0.5 eV apart. Aligned by the mean electrostatic potential, HSE06's valence-band top lies 0.32 eV below r²SCAN's, and its conduction-band bottom 0.23 eV above r²SCAN's, whose bands overlap by 0.06 eV with the supercell's settings. Since its bands meet or nearly do, r²SCAN's edges needn't be the same states as HSE06's, so whatever rests on them is rough. Unless it is said below, a deep level stays put while those edges move, so its depth changes by that edge's shift.", "The defect's levels aren't settled, since the perfect crystal itself gains by the distortion that the defect sets off.", "What follows is what came out all the same, and none of it is settled. Started from the distortion around one of the defect's states, the perfect supercell falls by 0.17 eV in PBEsol, and each state's energy may hold a gain of that kind. As the Fermi level rises through the gap, the defect's charge goes from +4 to +3, then +2, then +1, then 0. (+4/+3) isn't settled: at a charge of +3, its electron might trap itself in so polar a crystal, and no distortion that would trap it was calculated. (+3/+2) isn't settled: at a charge of +3, its electron might trap itself in so polar a crystal, and no distortion that would trap it was calculated. (+2/+1) isn't settled: at a charge of +2, a further electron may well be held like the one before it, but this method can't show by how much. (+1/0) isn't settled: at a charge of +1, a further electron may well be held like the one before it, but this method can't show by how much. It isn't known whether the defect can turn negative.", "At a charge of +4, its 3 nearest Ta (at first 1.96 to 2.14 Å away) move about 0.1 Å outwards.", "Formation energy, not settled: 0.46 eV or less with the Fermi level in mid-gap (−0.49 eV at the valence-band top and 0.78 eV or less at the conduction-band bottom), under the conditions of growth that favour the defect most, with a chemical potential, counted from the element at 0 K, of −4.28 eV for O, in equilibrium with solid Ta₄O₅ (structure by analogy) and solid Ta₂O₅ (structure by analogy). Where the energy is below zero, the defect would form until it had moved the Fermi level. These energies put the crystal 50 meV per atom above its competing phases of other formulas, so it is taken as level with them, which narrows the chemical potentials' range or fixes them.", "These further numbers aren't settled. States at a charge of +3 and +1 aren't counted, since a carrier might trap itself more deeply. If they are counted, then by r²SCAN's own states, at +4, +3, +2, +1 and 0, the metastable (+3/+2) lies 0.13 eV below the conduction-band bottom, (+4/+2) lies 0.09 eV below the conduction-band bottom, the metastable (+4/+3) lies 0.06 eV below the conduction-band bottom, (+1/0) lies 0.12 eV inside the conduction band and (+2/+1) lies 0.49 eV inside the conduction band.", "The remaining notes are on the crystal's structure and ground state.", "Another structure of this formula, in space group I4_1/a, lies 11 meV per atom below the crystal.", "The ground state's bands, in r²SCAN, touch or overlap only slightly, and that functional can close a real gap.", "Spin–orbit coupling takes the ground state's density of states at the Fermi level from 0.05 to 0.01 per eV per atom."]}, "run_times": {"this_property": ["Our DFT code, r²SCAN single point (24 atoms, 36 k-points): 9 s on 4 vCPUs (AMD EPYC).", "Our DFT code, HSE06 single point with band energies, 2 runs (24 atoms, 75 k-points): 4.0 min (bands at 7 k-points) and 4.2 min (bands at 8 k-points) on 16 vCPUs (AMD EPYC).", "Our DFT code, HSE06 single point (24 atoms, 75 k-points): 73 s on 16 vCPUs (AMD EPYC).", "Our DFT code, r²SCAN single point with band energies (24 atoms, 64 k-points, bands at 4 k-points): 17 s on 4 vCPUs (AMD EPYC).", "Our DFT code, r²SCAN DFPT permittivity and Born charges with their ground state (24 atoms, 32 k-points): 4.2 min on 16 vCPUs (AMD EPYC).", "Our DFT code, HSE06 DFPT permittivity and Born charges with their ground state (24 atoms, 32 k-points): 30 min on 32 vCPUs (AMD EPYC).", "Our DFT code, r²SCAN DFPT Γ-point phonons with their ground state (24 atoms, 32 k-points): 17 min on 16 vCPUs (AMD EPYC).", "pydefect, finite-size charge corrections, 18 runs: 2 to 3 s each on 4 vCPUs, summing to 42 s.", "Its runs, timed or not, include those on the perfect crystal, and any on an element, but not those behind its hull of competing phases."]}}